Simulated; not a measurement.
{"formula": "Zr2Fe3Ga", "space_group": "P6_3/mmc", "property": "magnetic ground state among collinear orders", "method": {"name": "r²SCAN", "program": "dft", "known_error": "On metals of V to Ni other than oxides and halides in our tests, it told rightly whether a magnet has a net moment or is an antiferromagnet in 82 of 96, made strong magnets' net moments 14% too large on average, and gave moments to 13 of 22 that have no magnetic order."}, "notes": ["The moments are spins alone, and a site's is that within a sphere whose radius is about 0.4 of its atom's shortest bond.", "r²SCAN puts the magnetic metals Cr, Fe and Co too low in energy beside many of their compounds, so one that has been made can seem unstable, most of all where that element is among its competing phases.", "r²SCAN can give a metal moments that are too large, or that the real one lacks, and can choose the wrong order."], "caution": "Some of these results are doubtful; see the notes after them.", "structure": {"cell": {"a": 5.046, "c": 8.258}, "sites": [["Zr", "4f", "1/3", "2/3", 0.0629], ["Fe", "6h", 0.8284, 0.6568, 0.25], ["Ga", "2a", 0, 0, 0]], "relaxed_in": "r²SCAN", "starting_structure": "a calculated one from the Materials Project"}, "values": {"magnetic_order": "antiferromagnetic", "kind_of_order_is_decided_in_this_method": true, "net_moment_μB_per_formula_unit": 0.0, "site_moments_μB": {"Zr": [0.24, -0.24], "Fe": [2.45, -2.45]}, "list_of_orders": [{"order": "spins opposed in none of the Fe–Fe pairs at 2.44 Å, none at 2.57 Å and half at 4.43 Å", "energy_meV_per_magnetic_atom": -18.0}, {"order": "the ground state's order (spins opposed in none of the Fe–Fe pairs at 2.44 Å, none at 2.57 Å and all at 4.43 Å)", "energy_meV_per_magnetic_atom": -17.7}, {"order": "parallel spins on Fe with Zr opposed", "energy_meV_per_magnetic_atom": 0}, {"order": "spins opposed in none of the Fe–Fe pairs at 2.44 Å, 2/3 at 2.57 Å and 2/3 at 4.43 Å", "energy_meV_per_magnetic_atom": 90}]}, "ground_state": {"method": "r²SCAN", "program": "dft", "energy_above_hull_meV_per_atom": 17}, "notes_on_the_results": {"notes": ["By their coarse meshes of k-points, the list's energies can be several meV off.", "Spins are parallel out to 4.37 Å, and opposed in all of the Fe–Fe pairs at 4.39 Å and in all at 5.03 Å. The spins form alternating (001) layers, 4.1 Å apart.", "This is the lowest state found from 20 collinear starts. The list's distances and energies, per Fe, are from rougher runs with fewer k-points, on the structure relaxed from parallel spins. With the two compared states relaxed and with the full k-points, this state lies 22 meV per Fe below the state whose large Fe spins are parallel. The order that is lowest in the list has no final run to set against this one, so the pattern of the opposed spins is in doubt. The list leaves out further states, from +97 up."]}}